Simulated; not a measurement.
{"formula": "Cs2Li2HfPo4", "space_group": "C222", "property": "relaxed structure and formation energy", "method": {"name": "r²SCAN+rVV10", "program": "our DFT code", "known_error": "On compounds with a large volume per atom in our tests, it missed measured formation enthalpies by 0.06 eV per atom and volumes by 1.7% on average."}, "notes": ["A learned potential took the relaxation's first steps, and DFT finished it. No distortion of lower symmetry was looked for, except any that an order of spins or orbitals brings, so the crystal may be unstable against one.", "The values with spin–orbit coupling rest on a further run, with no atom moved. All the others leave it out. In our tests on six compounds, our DFT code and VASP differed by 0.01 eV per atom on average in the coupling's effect on the formation energy.", "The hull is built from a list of measured and predicted phases of these elements, in the same method. Most of those were relaxed by a learned potential and then loosely by DFT, which in a few left the potential's cell as it was.", "In our tests the cohesive energies of 22 transition metals missed by 0.4 eV per atom on average, and a compound carries its elements' errors in proportion.", "Without spin–orbit coupling, which lowers free atoms of Tl, Pb, Bi and Po, the cohesive energy is too high.", "The density takes Po's mass number as 209.", "A label such as Li1 counts that element's sites, in the structure's order.", "Our list of phases has no other structure of this formula, so none was compared.", "Nearly all the compounds of Po from which the hull is built are copies of like elements' compounds, so a missing competing phase is likelier than usual.", "Polonium has no stable isotope, so this crystal is radioactive.", "Without spin–orbit coupling, the gap in r²SCAN+rVV10 of a compound of Pb, Bi or Po can be far wider than the real one, as it is in PbTe and Bi₂Te₃.", "With spin–orbit coupling a gap in r²SCAN+rVV10 is usually too narrow, so it needn't be nearer the real one than the gap without."], "values": {"formation_energy_eV_per_atom": -0.995, "energy_above_hull_meV_per_atom": 0, "cohesive_energy_eV_per_atom": 3.36, "band_gap_eV": 1.82, "gap_is_direct": false, "least_direct_gap_eV": 1.94, "density_g_per_cm3": 6.1, "volume_Å3_per_atom": 39.17, "magnetic_order": "none", "formation_energy_with_spin_orbit_eV_per_atom": -0.919, "band_gap_with_spin_orbit_eV": 1.6, "least_direct_gap_with_spin_orbit_eV": 1.76, "dimensions_of_bonding": 3, "is_polar": false, "nearest_neighbours_Å": {"Hf–Po": 2.8, "Li–Po": 2.88, "Cs–Po": 4.02}, "neighbours": {"Cs": "8 Po at 4.02 to 4.12 Å, 4 Li (2 at 4.46 and 2 at 4.51 Å), 2 Hf at 4.51 Å and 2 Cs at 4.73 Å", "Li1": "4 Po at 2.88 Å, 2 Hf at 3.42 Å and 4 Cs at 4.51 Å", "Li2": "4 Po at 2.89 Å, 2 Hf at 3.41 Å and 4 Cs at 4.46 Å", "Hf": "4 Po at 2.80 Å and 4 Li (2 at 3.41 and 2 at 3.42 Å)", "Po": "1 Hf at 2.80 Å, 2 Li at 2.88 and 2.89 Å and 4 Cs at 4.02 to 4.12 Å"}, "lowest_mixture_of_other_formulas": [{"formula": "Cs2HfPo3", "space_group": "Cmcm", "share_of_atoms": 0.667, "formation_energy_eV_per_atom": -0.96, "structure_is_by_analogy": true}, {"formula": "Li2Po", "space_group": "Fm-3m", "share_of_atoms": 0.333, "formation_energy_eV_per_atom": -0.981, "structure_is_by_analogy": true}], "energy_above_that_mixture_meV_per_atom": -28}, "structure": {"cell": {"a": 6.831, "b": 15.133, "c": 6.82}, "sites": [["Cs", "4k", 0.25, 0.25, 0.2599], ["Li", "2a", 0, 0, 0], ["Li", "2c", 0.5, 0, 0.5], ["Hf", "2b", 0, 0.5, 0], ["Po", "8l", 0.241, 0.3962, 0.7604]], "relaxed_in": "r²SCAN+rVV10", "before_relaxation": {"source": "a guess, made by putting other elements into another crystal's structure, with its cell estimated from like compounds, by learned potentials and a fit to DFT's volumes", "space_group": "C222", "cell": {"a": 6.892, "b": 15.295, "c": 6.878}, "sites": [["Cs", "4k", 0.25, 0.25, 0.2569], ["Li", "2a", 0, 0, 0], ["Li", "2c", 0.5, 0, 0.5], ["Hf", "2b", 0, 0.5, 0], ["Po", "8l", 0.2395, 0.3975, 0.7613]]}}, "notes_on_the_results": {"notes": ["The formation energy is relative to bcc Cs, bcc Li, hcp Hf and simple cubic Po.", "The relaxed crystal is itself among the listed phases, one built by analogy with a form of Cs₂Li₂HfTe₄.", "No moments survive from a start with parallel spins.", "The band gap is indirect, from the zone-boundary point k = (0, 0, 0.5) to the zone-boundary point k = (0, 1, 0). The least direct gap lies at the zone-boundary point k = (0, 0, 0.5). Here k is in the reciprocal axes of the conventional cell."]}, "run_times": {"relaxation_and_ground_state": ["The learned potential PET-MAD, first guess at the structure, which DFT may not use (9 atoms): 7 s on 4 vCPUs (AMD EPYC).", "Our DFT code, r²SCAN+rVV10 single point, 2 runs (9 atoms): 38 s (16 k-points) and 2.4 min (36 k-points, spin-polarised) on 4 vCPUs (Intel Xeon).", "Our DFT code, r²SCAN+rVV10 relaxation (9 atoms, 36 k-points, 14 steps): 10 min on 4 vCPUs (Intel Xeon).", "Our DFT code, r²SCAN+rVV10 relaxation (9 atoms, 120 k-points, 2 steps): 53 s on 16 vCPUs (Intel Xeon).", "Our DFT code, r²SCAN+rVV10 single point with band energies (9 atoms, 36 k-points, bands at 52 k-points): 24 s on 16 vCPUs (Intel Xeon).", "Our DFT code, r²SCAN+rVV10 single point with band energies, 2 runs (9 atoms, 36 k-points): 56 s (bands at 16 k-points) and 58 s (bands at 8 k-points) on 4 vCPUs (Intel Xeon).", "Our DFT code, r²SCAN+rVV10+SOC single point with band energies, 2 runs (9 atoms, 16 k-points): 55 s (bands at 10 k-points) and 7.0 min (with a search for the band edges over many further k-points) on 16 vCPUs (Intel Xeon).", "Together these used 3.5 vCPU-hours."]}}